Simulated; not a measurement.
{"formula": "AlN", "space_group": "P6_3mc", "property": "the electronic and static permittivities, Born charges and optical vibrations at Γ", "method": {"name": "the dielectric response, starting from the crystal as relaxed in r²SCAN", "program": "our DFT code", "run_in": "r²SCAN", "as_run": ["Our DFT code calculated the response to a field and the vibrations at Γ by perturbation theory in r²SCAN, for the relaxed crystal."], "by_quantity": ["birefringence: r²SCAN, of the electrons alone, at long wavelengths; in size", "refractive index: r²SCAN, of the electrons alone, at long wavelengths"], "in_general": "Perturbation theory gives the electronic permittivity and, except in most magnets, the Born charges. Where it can't take the ground state's functional, another stands in. Harmonic vibrations give the ions' part. Against measurements, r²SCAN's electronic permittivity was typically 5% off (HSE06's 2%), at worst 31% high or 66% low, and the top frequency 3%. Across 120 crystals, r²SCAN's static permittivity was typically 4% off below 20, and 21% above. Our DFT code gives the electrons' response and force constants. A repeat uses VASP. Our own scripts take slopes where runs give only forces or Berry phases, impose symmetry and sum rules, find the modes, and apply Gonze and Lee's formulas."}, "notes": ["Our DFT code calculated the response to a field and the vibrations at Γ by perturbation theory in r²SCAN, for the relaxed crystal."], "values": {"electronic_permittivity": 4.2, "static_permittivity": 8.2, "refractive_index": 2.05, "birefringence": 0.047, "lowest_optical_vibration_at_Γ_in_cm⁻¹": 250, "highest_vibration_at_Γ_without_the_longitudinal_shift_in_cm⁻¹": 740, "highest_vibration_at_Γ_with_the_longitudinal_shift_in_cm⁻¹": 924}, "structure": {"cell": {"a": 3.107, "c": 4.978}, "sites": [["Al", "2b", "1/3", "2/3", 0], ["N", "2b", "1/3", "2/3", 0.3816]], "relaxed_in": "r²SCAN", "starting_structure": "a measured one from the Crystallography Open Database"}, "notes_on_the_results": {"notes": ["Electronic permittivity ε∞, with the ions held: 4.14 in the plane of a and b and 4.33 along c, with a mean of 4.20. Well below the gap and above the vibrations, the mean gives a refractive index of 2.050, and the birefringence is 0.047, with the higher index for a field along c.", "Born charges in e, as means over directions: Al +2.58, N −2.58. For a shift and a field along c they are +2.68 and −2.68.", "Static permittivity, with the ions free and the cell held: 7.71 in the plane of a and b and 9.11 along c, with a mean of 8.18. Of the 3.98 that the ions add to the mean, 2.38 comes from the vibration at 677 cm⁻¹ (kinetic energy 66% N and 34% Al) and 1.59 from that at 621 cm⁻¹ (66% N and 34% Al). The polar vibrations' mean frequency, weighted by what each adds and taken over inverse squares, is 653 cm⁻¹.", "Optical vibrations at Γ, without the longitudinal shift, in cm⁻¹: 250 (×2), 559, 621*, 664 (×2), 677* (×2), 740. Those marked * are infrared-active. The lowest one's kinetic energy is 71% Al and 29% N, and the highest one's 100% N. With the field that a long polar wave brings, the highest frequency in any direction is 924 cm⁻¹, and that vibration's kinetic energy is 66% N and 34% Al."]}, "run_times": {"this_calculation": ["Our DFT code, r²SCAN DFPT Γ-point phonons, permittivity and Born charges with their ground state (4 atoms, 320 k-points, 384-point k-mesh for the field's response in a reduced basis, 864-point k-mesh for the sum of the electric susceptibility): 82 s on 4 vCPUs (Intel Xeon)."]}}